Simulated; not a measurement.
{"formula": "K2TcI6", "space_group": "P2_1/c", "property": "dielectric response", "method": {"name": "r²SCAN+rVV10 finite displacements for the vibrations and the Born charges, by forces and Berry phases, and HSE06 perturbation theory for the electronic permittivity, at 0 K, in its magnetic order", "program": "dft", "known_error": "In our tests of this method on magnetic insulators in which HSE06 gave a value, most of them with a U, the electronic permittivity was typically 5% from the measured one (12 crystals, whose mean errors reached 10%), and the static one typically 7% (15, many measured at room temperature, whose mean errors reached 21%), but no tested crystal had a moment on a 4d or 5d metal."}, "notes": ["Perturbation theory here doesn't take r²SCAN with spin, so the electronic permittivity is HSE06's, on the same structure.", "The indices and the reflectance, at normal incidence, hold well below the gap and above the vibrations, and the polarisability is by Clausius and Mossotti's relation. A single permittivity is a mean over directions, and the single index and the reflectance follow from the mean electronic permittivity. The principal indices are listed lowest first, and the birefringence is their spread.", "Tensors have x along a and y in the plane of a and b, and a Born tensor is that of the atom at its site's listed position, with a row for each direction of the field. An element's sites are numbered in the structure's order.", "The listed frequencies are harmonic, at Γ and transverse, with each degenerate set given once. Stability away from Γ wasn't calculated.", "The values leave out spin–orbit coupling.", "The remaining notes are on the crystal's structure and ground state.", "Without a U, the gap in r²SCAN+rVV10 of a compound with moments on an open d shell can be several times too narrow.", "With spin–orbit coupling a gap in r²SCAN+rVV10 is usually too narrow, so it needn't be nearer the real one than the gap without.", "r²SCAN+rVV10 can choose the wrong magnetic order, or give one to a crystal that really has none."], "caution": "Some of these results are doubtful; see the notes after them.", "structure": {"cell": {"a": 7.715, "b": 7.965, "c": 13.52, "beta": 124.19}, "sites": [["K", "4e", 0.2777, 0.0705, 0.7508], ["Tc", "2a", 0, 0, 0], ["I", "4e", 0.1696, 0.501, 0.7408], ["I", "4e", 0.2216, 0.7128, 0.0288], ["I", "4e", 0.3259, 0.1943, 0.0361]], "relaxed_in": "r²SCAN+rVV10", "starting_structure": "a measured one from the Crystallography Open Database"}, "values": {"static_permittivity": 7.21, "electronic_permittivity": 4.74, "ionic_permittivity": 2.46, "refractive_index": 2.18, "principal_refractive_indices": [2.176, 2.178, 2.181], "birefringence": 0.005, "reflectance_below_the_gap": 0.137, "electronic_polarisability_Å3_per_formula_unit": 45.5, "static_permittivity_tensor": [[7.43, 0, 0.01], [0, 6.97, 0], [0.01, 0, 7.22]], "electronic_permittivity_tensor": [[4.75, 0, -0.01], [0, 4.75, 0], [-0.01, 0, 4.74]], "born_charges_e": [{"site": "K", "mean": 1.24, "tensor": [[1.23, -0.07, 0.1], [-0.1, 1.2, -0.12], [-0.01, -0.16, 1.27]]}, {"site": "Tc", "mean": 3.71, "tensor": [[3.75, -0.22, 0.25], [0.08, 3.75, -0.17], [-0.18, 0.09, 3.65]]}, {"site": "I1", "mean": -1.0, "tensor": [[-0.62, -0.05, 0.2], [0.03, -0.43, -0.04], [0.33, 0.09, -1.95]]}, {"site": "I2", "mean": -1.07, "tensor": [[-1.0, 0.8, -0.2], [0.63, -1.63, 0.23], [-0.05, 0.08, -0.59]]}, {"site": "I3", "mean": -1.02, "tensor": [[-1.48, -0.59, -0.23], [-0.7, -1.02, -0.15], [-0.18, -0.09, -0.56]]}], "infrared_active_frequencies_cm-1": [27, 31, 43, 51, 53, 56, 57, 61, 63, 76, 78, 79, 82, 85, 91, 95, 95, 98, 103, 114, 114, 181, 182, 183, 184, 187, 189], "permittivity_that_each_adds": [0.0, 0.04, 0.0, 0.06, 0.01, 0.0, 0.01, 0.01, 0.11, 0.29, 0.07, 0.23, 0.0, 0.07, 0.01, 0.09, 0.0, 0.01, 0.16, 0.22, 0.21, 0.23, 0.04, 0.08, 0.26, 0.0, 0.26], "other_optical_frequencies_cm-1": [32, 35, 35, 38, 41, 44, 64, 65, 68, 71, 74, 82, 89, 96, 100, 102, 112, 112, 113, 114, 119, 122, 139, 143], "highest_polar_longitudinal_frequency_cm-1": 205}, "ground_state": {"method": "r²SCAN+rVV10", "program": "dft", "energy_above_hull_meV_per_atom": 0, "magnetic_order": "antiferromagnetic"}, "notes_on_the_results": {"notes": ["Of the 2.46 that the ions add to the mean permittivity, 0.29 comes from the vibration at 76 cm⁻¹ (kinetic energy 55% K and 38% I), 0.26 from that at 189 cm⁻¹ (75% Tc and 25% I) and 0.26 from that at 184 cm⁻¹ (75% Tc and 25% I). The lowest vibration that adds 0.1 or more is at 63 cm⁻¹ (85% I and 14% K), and adds 0.11. The polar vibrations' mean frequency, weighted by what each adds and taken over inverse squares, is 101 cm⁻¹. That leaves out those under 53 cm⁻¹, which together add only 0.10.", "The lowest optical vibration's kinetic energy is 82% I and 13% Tc, and the highest one's 75% Tc and 25% I.", "Where the gap without exact exchange is narrow or closed, as it is here, HSE06's electronic permittivity can be far off.", "The structure's symmetry forbids piezoelectricity.", "For comparison, the crystal was relaxed again and calculated wholly in PBEsol, with a U of 3.5 eV on Tc, without dispersion forces. Its volume there is 0.3% smaller. Its gap on the k-mesh is then 1.28 eV. That gives a mean electronic permittivity of 5.49 and a static one of 8.30, with the lowest vibration at 25 cm⁻¹. That relaxation, and any run in PBEsol with phonons or Berry phases, count in this record's times, but not in its values.", "The remaining notes are on the crystal's structure and ground state.", "An estimate puts this formula's other structure higher. It rests on a stored DFT result in the DFT code's r²SCAN, shifted by a fit to the scale of the DFT code's r²SCAN+rVV10. Only the shift depends on a structure that a learned potential relaxed.", "The ground state's band edges weren't searched for again with spin–orbit coupling, so its gap with that may be too wide."]}, "run_times": {"this_property": ["r²SCAN+rVV10 finite-difference Γ-point phonons with their ground state (18 atoms, 36 k-points, spin-polarised): 24 min on 16 vCPUs (Intel Xeon).", "r²SCAN+rVV10 single point with Berry-phase polarisation, 28 runs (18 atoms, 100 k-points, spin-polarised): 61 s to 3.4 min each on 16 vCPUs, summing to 58 min.", "HSE06 single point (18 atoms, 18 k-points, spin-polarised): 82 s on 16 vCPUs (Intel Xeon).", "HSE06 DFPT permittivity and Born charges with their ground state (18 atoms, 18 k-points, further k-points of its own for the field's response, spin-polarised): 82 min on 32 vCPUs (Intel Xeon).", "PBEsol+U single point (18 atoms, 18 k-points, spin-polarised): 47 s on 4 vCPUs (AMD EPYC).", "PBEsol+U relaxation, 2 runs (18 atoms, spin-polarised): 31 s (60 k-points, 2 steps) and 33 s (18 k-points, 7 steps) on 16 vCPUs (AMD EPYC).", "PBEsol+U single point with band energies, 3 runs (18 atoms, 60 k-points, spin-polarised): from 42 s (bands at 35 k-points) to 1.7 min (bands at 101 k-points) on 16 vCPUs (AMD EPYC), summing to 3.5 min.", "PBEsol+U DFPT Γ-point phonons, permittivity and Born charges with their ground state (18 atoms, 36 k-points, further k-points of its own for the field's response, spin-polarised): 22 min on 16 vCPUs (Intel Xeon).", "Together these used 73 vCPU-hours."]}}